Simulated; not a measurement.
{"formula": "LiScCr2O8", "space_group": "I-4m2", "property": "effective masses", "method": {"name": "r²SCAN without spin–orbit coupling or phonons, as the bare bands' conductivity masses, averaged over each edge's carriers at 300 K", "program": "The DFT code and BoltzTraP2 26.3.1", "known_error": "We have no test on bands as narrow as its holes', whose masses depend strongly on the functional, and whose real carriers often hop as small polarons, while in our tests the electrons' masses of 12 semiconductors were 8% off HSE06's."}, "notes": ["A carrier's mass is the harmonic mean over directions.", "The distance to the next band is the least at one k-point, among the states within 0.1 eV of the edge.", "The remaining notes are on the crystal's structure and ground state.", "The gap in r²SCAN is typically 20 to 30% too narrow, by our tests."], "values": {"electron_mass_mₑ": 1.1, "electron_masses_by_direction_mₑ": {"in the ab plane": 1.1, "along c": 1.1}, "electron_density_of_states_mass_mₑ": 1.1, "effective_density_of_conduction_states_at_300_K_per_cm3": 2.8e+19, "conduction_bottom_at": "Γ", "distance_to_the_next_conduction_band_eV": 0.5, "hole_mass_mₑ": 4.4, "hole_masses_by_direction_mₑ": {"in the ab plane": 3.6, "along c": 7.8}, "hole_density_of_states_mass_mₑ": 5.2, "effective_density_of_valence_states_at_300_K_per_cm3": 3e+20, "valence_top_at": "Γ", "distance_to_the_next_valence_band_eV": 0.16}, "structure": {"cell": {"a": 6.799, "c": 5.966}, "sites": [["Li", "2a", 0, 0, 0], ["Sc", "2c", 0, 0.5, 0.25], ["Cr", "2b", 0, 0, 0.5], ["Cr", "2d", 0, 0.5, 0.75], ["O", "8i", 0.1949, 0, 0.6605], ["O", "8i", 0.3129, 0, 0.0764]], "relaxed_in": "r²SCAN", "starting_structure": "a calculated one from the Alexandria database"}, "ground_state": {"method": "r²SCAN", "program": "dft", "energy_above_hull_meV_per_atom": 10, "magnetic_order": "none"}, "run_times": {"this_property": ["r²SCAN single point with band energies, 2 runs (12 atoms, 4×4×4 k-mesh): 8 s (bands at 51 k-points) and 9 s (bands at 46 k-points) on 4 vCPUs (AMD EPYC).", "r²SCAN single point with band energies, 3 runs (12 atoms, 4×4×4 k-mesh): from 8 s (bands at 146 k-points) to 11 s (bands at 320 k-points) on 16 vCPUs (AMD EPYC), summing to 28 s.", "BoltzTraP2, band interpolation and Boltzmann transport (12 atoms, 4 bands, 219 irreducible k-points): 7 s on 4 vCPUs (AMD EPYC).", "Together these used 9.1 vCPU-minutes."]}}